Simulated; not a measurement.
{"formula": "LiTaO2", "space_group": "P6_3/mmc", "property": "dielectric response", "method": {"name": "r²SCAN perturbation theory, at 0 K", "program": "dft", "known_error": "In our tests against measurements, in r²SCAN, electronic permittivities over 5, in transition metals' compounds, were typically 16% too high (12 crystals), and static ones under 20 in those compounds were 13% off (10, mostly measured at room temperature)."}, "notes": ["The indices and the reflectance, at normal incidence, hold well below the gap and above the vibrations, and the polarisability is by Clausius and Mossotti's relation. A single permittivity is a mean over directions, and the single index and the reflectance follow from the mean electronic permittivity. The principal indices are listed lowest first, and the birefringence is their spread.", "Tensors have x along a and y in the plane of a and b, and a Born tensor is that of the atom at its site's listed position, with a row for each direction of the field.", "The listed frequencies are harmonic, at Γ and transverse, with each degenerate set given once. Stability away from Γ wasn't calculated.", "The values leave out spin–orbit coupling.", "The remaining notes are on the crystal's structure and ground state.", "The gap in r²SCAN is typically 20 to 30% too narrow, by our tests.", "With spin–orbit coupling a gap in r²SCAN is usually too narrow, so it needn't be nearer the real one than the gap without."], "values": {"static_permittivity": 14.1, "electronic_permittivity": 7.37, "ionic_permittivity": 6.69, "refractive_index": 2.71, "principal_refractive_indices": [1.889, 3.045, 3.045], "birefringence": 1.156, "reflectance_below_the_gap": 0.213, "electronic_polarisability_Å3_per_formula_unit": 6.15, "static_permittivity_tensor": [[16.7, 0, 0], [0, 16.7, 0], [0, 0, 8.69]], "electronic_permittivity_tensor": [[9.27, 0, 0], [0, 9.27, 0], [0, 0, 3.57]], "born_charges_e": [{"site": "Li", "mean": 1.29, "tensor": [[1.09, 0, 0], [0, 1.09, 0], [0, 0, 1.69]]}, {"site": "Ta", "mean": 2.56, "tensor": [[3.04, 0, 0], [0, 3.04, 0], [0, 0, 1.6]]}, {"site": "O", "mean": -1.93, "tensor": [[-2.07, 0, 0], [0, -2.07, 0], [0, 0, -1.65]]}], "infrared_active_frequencies_cm-1": [225, 415, 417, 595], "permittivity_that_each_adds": [1.71, 1.5, 3.28, 0.21], "other_optical_frequencies_cm-1": [54, 110, 220, 421, 421, 426, 501, 647, 692, 694], "highest_polar_longitudinal_frequency_cm-1": 720}, "structure": {"cell": {"a": 2.891, "c": 10.481}, "sites": [["Li", "2a", 0, 0, 0], ["Ta", "2c", "1/3", "2/3", 0.25], ["O", "4f", "1/3", "2/3", 0.6227]], "relaxed_in": "r²SCAN", "starting_structure": "a calculated one from the Alexandria database"}, "ground_state": {"method": "r²SCAN", "program": "dft", "energy_above_hull_meV_per_atom": 0, "magnetic_order": "none"}, "notes_on_the_results": {"notes": ["Of the 6.69 that the ions add to the mean permittivity, 3.28 comes from the vibration at 417 cm⁻¹ (kinetic energy 85% O and 13% Ta), 1.71 from that at 225 cm⁻¹ (95% Li) and 1.50 from that at 415 cm⁻¹ (91% Li). The polar vibrations' mean frequency, weighted by what each adds and taken over inverse squares, is 329 cm⁻¹.", "The lowest optical vibration's kinetic energy is 87% Ta and 13% O, and the highest one's 67% O and 33% Li.", "The structure's symmetry forbids piezoelectricity."]}, "run_times": {"this_property": ["r²SCAN DFPT Γ-point phonons, permittivity and Born charges with their ground state (8 atoms, 243 k-points, 400-point k-mesh for the field's response in a reduced basis): 28 s on 16 vCPUs (AMD EPYC)."]}}